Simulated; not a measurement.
{"formula": "SrMgSb2", "space_group": "Pnma", "property": "plasma frequency and Fermi velocity", "method": {"name": "r²SCAN+rVV10", "program": "The DFT code and BoltzTraP2 26.3.1", "known_error": "In our tests on 28 metals, its plasma frequencies missed the measured ones by 13% in the median and were mostly too high, most of all in the magnets Fe and FeSn, at 1.7 and 2.6 times the measured."}, "notes": ["BoltzTraP2 interpolated the bands from 10266 irreducible k-points. The sums over the Fermi surface are at 300 K, without spin–orbit coupling. The plasma frequency is Drude's, unscreened. All electrons are taken to have one mean free path λ, which isn't calculated. Correlations that make electrons heavier are left out."], "caution": "Some of these results are doubtful; see the notes after them.", "structure": {"cell": {"a": 23.613, "b": 4.469, "c": 4.52}, "sites": [["Sr", "4c", 0.11, 0.25, 0.2228], ["Mg", "4c", 0.2503, 0.25, 0.7228], ["Sb", "4c", 0.0015, 0.25, 0.7137], ["Sb", "4c", 0.3257, 0.25, 0.2228]], "relaxed_in": "r²SCAN+rVV10", "starting_structure": "a calculated one from the Alexandria database"}, "values": {"plasma_frequency_eV": 0.88, "rms_fermi_velocity_1e5_m_per_s": 4.28, "resistivity_times_mean_free_path_1e-16_ohm_m2": 437, "lowest_plasma_frequency_eV": 0.12, "highest_plasma_frequency_eV": 1.4, "resistivity_times_mean_free_path_along_best_axis_1e-16_ohm_m2": 199, "resistivity_times_mean_free_path_along_worst_axis_1e-16_ohm_m2": null}, "ground_state": {"method": "r²SCAN+rVV10", "program": "dft", "energy_above_hull_meV_per_atom": 21, "magnetic_order": "none"}, "notes_on_the_results": {"notes": ["The plasma frequency is 1.40 eV along b, 0.58 along c and 0.12 along a, with a root mean square of 0.88. On their own k-mesh, these sums have 0.048 states per eV and atom at the Fermi level.", "The resistivity times λ is 199 × 10⁻¹⁶ Ω m² along b, 697 along c and 2500 along a, with a harmonic mean of 437. A product of over 999 isn't given as a value, since it is only rough, and the k-mesh's noise can make it far too low.", "A plasma frequency under 0.2 eV may be mostly the k-mesh's noise.", "In this method it has few carriers, whose number rests on a slight overlap of the bands, so these figures are only rough.", "The remaining notes are on the crystal's structure and ground state.", "The ground state's bands, in r²SCAN+rVV10, touch or overlap only slightly, and that functional can close a real gap."]}, "run_times": {"this_property": ["r²SCAN+rVV10 single point with band energies, 21 runs (16 atoms, 50 k-points): from 14 s (bands at 45 k-points) to 2.5 min (bands at 1,466 k-points) on 16 vCPUs (AMD EPYC), summing to 30 min.", "BoltzTraP2, band interpolation and Boltzmann transport, 5 runs (16 atoms): from 2 s (4 bands, 45 irreducible k-points) to 11 s (6 bands, 1,508 irreducible k-points) on 4 vCPUs (Intel Xeon), summing to 24 s.", "BoltzTraP2, band interpolation and Boltzmann transport, 2 runs (16 atoms, 6 bands): 42 s (3,880 irreducible k-points) and 6.9 min (10,266 irreducible k-points) on 32 vCPUs (AMD EPYC).", "Together these used 12 vCPU-hours."]}}